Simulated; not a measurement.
{"formula": "CaZn9In2", "space_group": "R-3m", "property": "orbital make-up of the electronic states", "method": {"name": "r²SCAN, with Löwdin's projections of the states", "program": "our DFT code", "known_error": "In our tests on 61 crystals, our DFT code and VASP agreed within 0.05 eV on a centre and 1 point on a share nine times in ten, but another choice of orbitals often changes a share by 10 to 60% of itself, and typically moves a centre by 0.1 eV, or by 0.3 for an early metal's d and 0.7 for a metal's p."}, "notes": ["Our DFT code projects the states on free atoms' orbitals, made orthogonal by Löwdin's method, and our own script averages over energy, so counts and shares are approximate.", "A shell's centre is the mean energy of the middle 80% of its filled states, over all its element's atoms, and its marks are the means around their 10% and 90% points. Its count includes its share of the bonds, so a formally empty shell has one too.", "In our tests against measurement (in arXiv:1505.05245 and arXiv:2007.11150), r²SCAN put the d states of Zn and Cd 1.6 to 3.2 eV too high.", "Energies are from the Fermi level, and states are counted down to −17 eV. A shell may have gaps between its marks, so its centre is a mean and needn't be a level. Weight in a distant band can pull a mark far out, and the centre too.", "Densities of states are of both spins, and are converged to about 5%, except beside narrow peaks and in dips. Those at the Fermi level are averaged over about 0.1 eV, so beside a steep edge they take in its tail.", "The empty d shell of Ca is projected on for the shares, and not for the counts.", "The d shell of Ca is wide enough to take in part of the neighbours' states, so its weight at the Fermi level can be too high.", "These states are calculated without spin–orbit coupling, which would split In 5p."], "caution": "Some of these results are doubtful; see the notes after them.", "values": {"filled_shells": {"Zn 3d": {"electrons_per_atom": 10.0, "centre_eV": -8.02, "lower_mark_eV": -8.6, "upper_mark_eV": -7.5}, "In 5s": {"electrons_per_atom": 1.6, "centre_eV": -5.43, "lower_mark_eV": -9.2, "upper_mark_eV": -1.2}, "In 5p": {"electrons_per_atom": 3.0, "centre_eV": -3.71, "lower_mark_eV": -8.3, "upper_mark_eV": -0.8}}, "states_at_the_fermi_level_per_eV_per_atom": 0.33, "mean_states_per_eV_per_atom_in_ranges_from_the_fermi_level": {"−1.5 to 0 eV": 0.27, "−0.3 to 0 eV": 0.3, "0 to 0.3 eV": 0.31, "0 to 1.5 eV": 0.35}, "shares_at_the_fermi_level_percent": {"In 5p": 17, "Ca 3d": 12, "In 5s": 7, "Zn 3d": 2, "the rest": 61}, "states_at_the_fermi_level_per_eV_per_atom_of_its_element": {"Ca 3d": 0.48, "Zn 3d": 0.009, "In 5s": 0.14, "In 5p": 0.33}}, "structure": {"cell": {"a": 5.361, "c": 24.936}, "sites": [["Ca", "3a", 0, 0, 0], ["Zn", "3b", 0, 0, 0.5], ["Zn", "6c", 0, 0, 0.3322], ["Zn", "18h", 0.1657, 0.8343, 0.2496], ["In", "6c", 0, 0, 0.1386]], "relaxed_in": "r²SCAN", "starting_structure": "a calculated one from the Alexandria database"}, "ground_state": {"method": "r²SCAN", "program": "our DFT code", "energy_above_hull_meV_per_atom": 88, "magnetic_order": "none"}, "notes_on_the_results": {"notes": ["Within 1.5 eV of the Fermi level the density of states, per eV and atom and averaged over about 0.1 eV, is highest (0.43) at +1.35 eV. Within 1.5 eV of the Fermi level it is lowest (0.23) at −1.10 eV.", "The rest of the states lies in shells that aren't named, such as most elements' outer s, or in no orbital, as between the atoms. At the Fermi level it is so large that the named shells are a poor description. Most metals' empty p shells aren't projected on, so their neighbours' counts and shares take in part of that weight."]}, "run_times": {"this_property": ["Our DFT code, r²SCAN single point with density of states, 2 runs (12 atoms, 8×8×8 k-mesh, 15×15×15 k-mesh for the density of states): 32 to 35 s each on 16 vCPUs (AMD EPYC).", "Of these, the runs added for the analysis of the shells (methods run: r²SCAN) used 8.5 vCPU-minutes.", "Of these, the runs added for the analysis of the Fermi level (methods run: r²SCAN) used 9.3 vCPU-minutes.", "A calculation may also rest on runs that weren't added for it."]}}